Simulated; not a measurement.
{"formula": "NbN", "space_group": "P-6m2", "property": "core-level shift in X-ray photoemission", "of": {"line": "N 1s", "reference": "TiN, in space group 225"}, "method": {"name": "r²SCAN without spin–orbit coupling, with a core electron lifted to the Fermi level on one atom in a supercell of 54 atoms, and the valence electrons relaxed (ΔSCF). Our own script subtracts the reference crystal's result", "program": "VASP 6.6.1", "known_error": "In our tests on 43 lines of metals it missed the measured shifts by 0.3 eV on average, and Pd's and Pt's in intermetallics were about 0.6 too high."}, "notes": ["A positive shift is a higher binding energy than the reference's. The initial-state part is from the level's depth in the ground state, and the screening part is positive where the hole is screened less well than in the reference. Satellites, vibrations and surfaces are left out.", "The level's depth is from the crystal's own cell, and the screening part from two runs of the supercell with the same settings, with the hole and without. There the hole's atom is a species of its own, and the others may have softer PAW files.", "The reference was calculated at its measured structure.", "The remaining notes are on the crystal's structure and ground state.", "A real form can lie above another if it is made at high pressure or temperature. DFT can also misrank two forms, as r²SCAN puts rutile above anatase, and hcp Co above bcc."], "caution": "Some of these results are doubtful; see the notes after them.", "values": {"binding_energy_from_the_fermi_level_eV": 397.24, "binding_energy_shift_eV": 0.07, "initial_state_part_eV": -0.1, "screening_part_eV": 0.16, "counted_from": "the Fermi level", "reference_counted_from": "the Fermi level"}, "structure": {"cell": {"a": 2.953, "c": 2.877}, "sites": [["Nb", "1a", 0, 0, 0], ["N", "1d", "1/3", "2/3", 0.5]], "relaxed_in": "r²SCAN", "starting_structure": "a calculated one from the Materials Project"}, "ground_state": {"method": "r²SCAN", "program": "our DFT code", "energy_above_hull_meV_per_atom": 6, "magnetic_order": "none"}, "notes_on_the_results": {"notes": ["The supercell has few carriers with which to screen the hole, and its Fermi level rises by 0.3 eV, so the energy may be too high by up to that much.", "The remaining notes are on the crystal's structure and ground state.", "The crystal lies 6 meV per atom above another structure of this formula, one built by analogy with a form of TaN, in space group P-62m."]}, "run_times": {"this_property": ["VASP, r²SCAN ground state with its core levels, 2 runs (2 atoms): 30 s (11,132 k-points) and 46 s (22×22×22 k-mesh) on 16 vCPUs.", "VASP, r²SCAN ΔSCF core-level binding energy from a ground state and a core-hole run, 2 runs (54 atoms, 4×4×4 k-mesh): 5.5 to 6.1 min each on 16 vCPUs (AMD EPYC).", "Together these used 3.4 vCPU-hours.", "Its runs, timed or not, include those on its reference."]}}